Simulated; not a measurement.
{"formula": "YTe3", "space_group": "Cmcm", "property": "relaxed structure and ground state", "method": {"name": "revPBE+D3", "program": "dft", "in_general": "The crystal is relaxed with density functional theory in a plane-wave PAW code, using revPBE+D3, with spin. That is revPBE, a GGA functional, with the D3(BJ) correction for dispersion forces. DFT starts from a learned potential's guess (PET-MAD or PET-OMat) where that lies near the starting structure, and from the starting structure too where the guess goes far. A few collinear magnetic orders are tried wherever a moment survives, and the relaxation keeps the starting symmetry unless such an order lowers it. All this is at 0 K, for perfectly ordered crystals, without zero-point energy, spin–orbit coupling or a Hubbard U."}, "values": {"volume_Å3_per_atom": 28.19, "density_g_per_cm3": 6.95, "formation_energy_eV_per_atom": -0.995, "band_gap_eV": 0.0, "magnetic_order": "none"}, "structure": {"cell": {"a": 4.211, "b": 24.773, "c": 4.324}, "sites": [["Y", "4c", 0, 0.1678, 0.25], ["Te", "4c", 0, 0.2951, 0.25], ["Te", "4c", 0, 0.5685, 0.25], ["Te", "4c", 0, 0.9309, 0.25]], "relaxed_in": "revPBE+D3", "starting_structure": "a calculated one from the Materials Project", "before_relaxation": {"space_group": "Cmcm", "cell": {"a": 4.337, "b": 26.363, "c": 4.338}, "sites": [["Y", "4c", 0, 0.1716, 0.25], ["Te", "4c", 0, 0.2932, 0.25], ["Te", "4c", 0, 0.5756, 0.25], ["Te", "4c", 0, 0.9244, 0.25]]}}, "notes_on_the_results": {"notes": ["Relaxed YTe₃: space group Cmcm, 8 atoms in the primitive cell, 28.19 Å³ per atom, 6.95 g/cm³", "Neighbours: Y has 9 Te (5 at 3.15, 2 at 3.24 and 2 at 3.26 Å). Te1 has 5 Y at 3.15 Å. Te2 has 4 Te at 3.02 Å and 2 Y at 3.24 Å. Te3 has 4 Te at 3.02 Å and 2 Y at 3.26 Å.", "The strongest bonds, judged by their lengths, form layers, and the shortest contact between those is Te–Te at 4.00 Å.", "Formation energy: −0.995 eV per atom, from hcp Y (space group P6_3/mmc) and trigonal Te (space group P3_121).", "Magnetism: no moments. No lower state came from starting with parallel spins.", "Band gap (revPBE+D3): none, so it is a metal. The density of states at the Fermi level, averaged over about 0.1 eV, is 0.24 per eV per atom."]}, "run_times": {"this_calculation": ["revPBE+D3 single point, 4 runs (8 atoms): from 6 s (160 k-points, light settings) to 10 s (160 k-points, spin-polarised, light settings) on 4 vCPUs (AMD EPYC), summing to 30 s.", "revPBE+D3 relaxation (8 atoms, 144 k-points, 7 steps): 14 s on 4 vCPUs (AMD EPYC).", "revPBE+D3 relaxation (8 atoms, 480 k-points, 7 steps): 31 s on 16 vCPUs (Intel Xeon).", "revPBE+D3 single point with band energies (8 atoms, 200 k-points, bands at 179 k-points): 15 s on 4 vCPUs (AMD EPYC).", "s-dftd3, D3 dispersion energies at several volumes (8 atoms): 1 s on 4 vCPUs (Intel Xeon).", "Together these used 12 vCPU-minutes."]}}